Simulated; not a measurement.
{"conductor": "MoSi2 (C11b)", "space_group": "I4/mmm (139)", "shape": "a free-standing (110) film", "atoms_in_the_bare_cut's_repeat": "Mo3Si6", "nominal_thickness_nm_at_r²SCAN's_lattice": 0.68, "series": ["The (110) films of MoSi2 (C11b)", "Conductors' bare films of about 0.7 nm in thickness"], "about": "The ballistic conductance counts the channels that are open along the current, with the atoms at rest. It's the most that this perfect periodic structure could pass, with ideal contacts, and isn't a resistivity: a real line conducts far less once it's longer than a mean free path, and roughness can scatter its surface's states most.", "method": "Plane-wave PAW DFT in VASP, in r²SCAN, PBEsol, RPBE and PBEsol+SOC, at 450 eV, with the datasets Si and Mo_pv, about 15 Å of vacuum and no dipole correction. The structure is r²SCAN's, and in PBEsol and RPBE it's scaled evenly to that method's own bulk volume, without being relaxed again. PBEsol+SOC adds spin–orbit coupling to PBEsol's converged potential, without further self-consistency. The self-consistent run, which gives the work function, has a Gaussian smearing of 0.06 eV, and k-points that span 60 Å or more. In its fixed potential we took the bands and their slopes at 568 k-points in r²SCAN, on a mesh that is 2 times as fine near the Fermi level. Our own script then continued each level linearly across its cell of that mesh, found the chemical potential at 300 K, and averaged the number of open channels over the electrons' energies. The bulk's values are calculated likewise, along the same direction. The nominal thickness is that of a layer that holds the conductor's atoms at the bulk's mean volume for an atom. The excess energy is at 0 K, over as much of the bulk crystal as its atoms make. 1 fΩ m² is 10⁻¹⁵ Ω m², and one quantum is 77.5 µS.", "structure_found_by": "It's a flat cut through the crystal. It keeps r²SCAN's bulk lattice along its plane, in the shortest repeat. PBEsol relaxed all its atoms, both as cut and from a shaken start with no symmetry. The shaken one ended no lower, to within 5 meV, so r²SCAN then relaxed the other. Longer repeats and other packings weren't searched, so it needn't be the lowest form, and a real film might reconstruct or break up. r²SCAN's relaxation has 0.1 eV of smearing, and k-points that span 40 Å or more. With those it also tried a start with parallel moments and one with mixed signs. No moment of 0.1 μB stayed that lowers the cell by 3 meV, so the final runs start with no spin.", "tests": "Our sums gave free electrons' exact conductance within 1% in one, two and three dimensions, but they can miscount at a node or a small gap, usually upwards, unless the mesh there is very fine. Several metals' bulk conductances are within about 1% of those that a second code, our DFT code, gave by another method, and CoSi's and CuAl2's within 3%. A finer mesh moved most tested bulks' by at most about 1%. In seven films, of Cu, Ru, Mo, NiAl, MoP, CoSi and NbAs, a cutoff of 600 eV, 5 Å more vacuum, denser k-points or a finer mesh for the bands moved r²SCAN's conductance by at most 1.1%, its excess energy by 0.4% and its work function by 0.03 eV (0.7%). ", "lab_check": "The conductance hasn't been checked against measurements. The work functions missed our check, on 24 clean faces of ten elements, in films of 1.5 nm or more, against Derry, Kern and Worth's recommended values (as arXiv:1902.07811 quotes them). On average r²SCAN's were 0.28 eV (5.9%) off, PBEsol's 0.20 eV (4.2%) and RPBE's 0.41 eV (8.7%), mostly too low, where our mark was 5%. Their changes between faces were 38 to 43% off, against a mark of 35%, though about 89% had the right sign.", "results": {"r²SCAN": {"ballistic_conductance_along": {"[1-1-1]": {"in_quanta_of_2e2_over_h_per_nm_of_width": 4.97, "per_area_of_the_cross_section_per_fOhm_m2": 0.567, "the_bulk's_per_fOhm_m2": 0.135, "over_the_bulk's": 4.19, "quanta_with_the_chemical_potential_shifted_by_eV": {"-0.2": 6.02, "-0.1": 5.62, "+0.1": 4.4, "+0.2": 3.83}, "conductivity_over_the_bulk's_if_all_states_had_one_lifetime": 2.87}, "[1-10]": {"in_quanta_of_2e2_over_h_per_nm_of_width": 5.72, "per_area_of_the_cross_section_per_fOhm_m2": 0.652, "the_bulk's_per_fOhm_m2": 0.113, "over_the_bulk's": 5.8, "quanta_with_the_chemical_potential_shifted_by_eV": {"-0.2": 5.41, "-0.1": 5.47, "+0.1": 5.39, "+0.2": 4.86}, "conductivity_over_the_bulk's_if_all_states_had_one_lifetime": 4.65}}, "density_of_states_at_the_chemical_potential_per_eV_and_atom_of_the_conductor": 0.442, "the_bulk's_density_of_states": 0.0679, "work_function_eV": 4.17, "excess_energy_eV_per_atom": 0.559, "excess_energy_per_nominal_surface_J_m2": 2.28}, "PBEsol": {"lengths_scaled_by": 0.9975, "ballistic_conductance_along": {"[1-1-1]": {"in_quanta_of_2e2_over_h_per_nm_of_width": 5.37, "per_area_of_the_cross_section_per_fOhm_m2": 0.614, "the_bulk's_per_fOhm_m2": 0.156, "over_the_bulk's": 3.94, "quanta_with_the_chemical_potential_shifted_by_eV": {"-0.2": 7.02, "-0.1": 5.85, "+0.1": 4.57, "+0.2": 3.8}, "conductivity_over_the_bulk's_if_all_states_had_one_lifetime": 2.69}, "[1-10]": {"in_quanta_of_2e2_over_h_per_nm_of_width": 5.7, "per_area_of_the_cross_section_per_fOhm_m2": 0.651, "the_bulk's_per_fOhm_m2": 0.122, "over_the_bulk's": 5.35, "quanta_with_the_chemical_potential_shifted_by_eV": {"-0.2": 6.37, "-0.1": 5.36, "+0.1": 5.44, "+0.2": 4.76}, "conductivity_over_the_bulk's_if_all_states_had_one_lifetime": 4.21}}, "density_of_states_at_the_chemical_potential_per_eV_and_atom_of_the_conductor": 0.513, "the_bulk's_density_of_states": 0.0801, "work_function_eV": 4.25, "excess_energy_eV_per_atom": 0.592, "excess_energy_per_nominal_surface_J_m2": 2.42}, "RPBE": {"lengths_scaled_by": 1.0085, "ballistic_conductance_along": {"[1-1-1]": {"in_quanta_of_2e2_over_h_per_nm_of_width": 5.36, "per_area_of_the_cross_section_per_fOhm_m2": 0.606, "the_bulk's_per_fOhm_m2": 0.145, "over_the_bulk's": 4.17, "quanta_with_the_chemical_potential_shifted_by_eV": {"-0.2": 7.03, "-0.1": 5.76, "+0.1": 4.32, "+0.2": 3.46}, "conductivity_over_the_bulk's_if_all_states_had_one_lifetime": 2.71}, "[1-10]": {"in_quanta_of_2e2_over_h_per_nm_of_width": 5.57, "per_area_of_the_cross_section_per_fOhm_m2": 0.63, "the_bulk's_per_fOhm_m2": 0.116, "over_the_bulk's": 5.44, "quanta_with_the_chemical_potential_shifted_by_eV": {"-0.2": 6.46, "-0.1": 5.29, "+0.1": 5.17, "+0.2": 4.32}, "conductivity_over_the_bulk's_if_all_states_had_one_lifetime": 4.13}}, "density_of_states_at_the_chemical_potential_per_eV_and_atom_of_the_conductor": 0.559, "the_bulk's_density_of_states": 0.0802, "work_function_eV": 4.06, "excess_energy_eV_per_atom": 0.499, "excess_energy_per_nominal_surface_J_m2": 2.0}, "PBEsol+SOC": {"lengths_scaled_by": 0.9975, "ballistic_conductance_along": {"[1-1-1]": {"in_quanta_of_2e2_over_h_per_nm_of_width": 5.3, "per_area_of_the_cross_section_per_fOhm_m2": 0.605, "the_bulk's_per_fOhm_m2": 0.155, "over_the_bulk's": 3.91, "quanta_with_the_chemical_potential_shifted_by_eV": {"-0.2": 6.47, "-0.1": 5.63, "+0.1": 4.5, "+0.2": 3.7}, "conductivity_over_the_bulk's_if_all_states_had_one_lifetime": 2.62}, "[1-10]": {"in_quanta_of_2e2_over_h_per_nm_of_width": 5.64, "per_area_of_the_cross_section_per_fOhm_m2": 0.645, "the_bulk's_per_fOhm_m2": 0.121, "over_the_bulk's": 5.33, "quanta_with_the_chemical_potential_shifted_by_eV": {"-0.2": 5.64, "-0.1": 5.06, "+0.1": 5.41, "+0.2": 4.68}, "conductivity_over_the_bulk's_if_all_states_had_one_lifetime": 4.01}}, "density_of_states_at_the_chemical_potential_per_eV_and_atom_of_the_conductor": 0.517, "the_bulk's_density_of_states": 0.08}}, "agreement_on_the_conductance_per_area": {"[1-1-1]": {"range_across_methods_as_percent_of_their_mean": 8, "it_is": "above the bulk's in every method"}, "[1-10]": {"range_across_methods_as_percent_of_their_mean": 3, "it_is": "above the bulk's in every method"}}, "inside_the_film": {"about": "In r²SCAN. The shares of the conductance along [1-1-1] weigh each state by its projections on the atoms' spheres, which favour d orbitals.", "layers": 3, "spacings_of_the_top_layers_in_the_bulk_and_here_A": [[2.265, 2.223], [2.265, 2.223]], "percent_of_the_conductance_by_layer_from_the_top": [["MoSi2", 45.6], ["MoSi2", 8.9], ["MoSi2", 45.5]]}, "structure_in_r²SCAN": {"repeat_A": [[4.5187, 0.0, 0.0], [2.2478, 3.9199, 0.0]], "currents'_directions": {"[1-1-1]": [1.0, 0.0, 0.0], "[1-10]": [0.501, -0.865, 0.0]}, "atoms_A": [["Si", 4.491, 2.602, 7.503], ["Si", 2.275, 1.318, 7.503], ["Mo", 0.0, 0.0, 7.576], ["Si", 1.107, 0.641, 9.75], ["Si", 5.66, 3.279, 9.75], ["Mo", 3.383, 1.96, 9.75], ["Si", 4.491, 2.602, 11.997], ["Si", 2.275, 1.318, 11.997], ["Mo", 0.0, 0.0, 11.924]]}, "run_times": ["r²SCAN relaxation of a bulk crystal, in VASP, 2 runs (3 atoms): 66 to 120 s each on 16 vCPUs (AMD EPYC).", "r²SCAN bands of a bulk crystal, in VASP (3 atoms): 1,870 s on 32 vCPUs (AMD EPYC).", "PBEsol relaxation of a bulk crystal, in VASP, 2 runs (3 atoms): 22 to 82 s each on 16 vCPUs (AMD EPYC).", "PBEsol bands of a bulk crystal, in VASP (3 atoms): 636 s on 32 vCPUs (AMD EPYC).", "RPBE relaxation of a bulk crystal, in VASP, 2 runs (3 atoms): 21 to 88 s each on 16 vCPUs (AMD EPYC).", "RPBE bands of a bulk crystal, in VASP (3 atoms): 575 s on 32 vCPUs (AMD EPYC).", "PBEsol bands with spin–orbit coupling of a bulk crystal, in VASP (3 atoms): 6,465 s on 32 vCPUs (AMD EPYC).", "PBEsol relaxation of a film, in VASP, 2 runs (9 atoms): 177 to 306 s each on 16 vCPUs (AMD EPYC).", "r²SCAN relaxation of a film, in VASP (9 atoms): 435 s on 16 vCPUs (AMD EPYC).", "r²SCAN single point of a film, in VASP, 2 runs (9 atoms): 280 to 374 s each on 16 vCPUs (AMD EPYC, Intel Xeon).", "r²SCAN bands of a film, in VASP (9 atoms): 4,228 s on 16 vCPUs (AMD EPYC).", "r²SCAN single point of a bulk crystal, in VASP (3 atoms): 159 s on 16 vCPUs (Intel Xeon).", "PBEsol bands of a film, in VASP (9 atoms): 1,379 s on 16 vCPUs (AMD EPYC).", "PBEsol single point of a bulk crystal, in VASP (3 atoms): 127 s on 16 vCPUs (AMD EPYC).", "RPBE bands of a film, in VASP (9 atoms): 1,254 s on 16 vCPUs (Intel Xeon).", "RPBE single point of a bulk crystal, in VASP (3 atoms): 90 s on 16 vCPUs (Intel Xeon).", "PBEsol bands with spin–orbit coupling of a film, in VASP (9 atoms): 6,224 s on 16 vCPUs (AMD EPYC)."]}